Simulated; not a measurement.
{"formula": "Tl(H2)(SH)", "space_group": "Pmc2_1", "property": "effective masses", "method": {"name": "r²SCAN+rVV10 without spin–orbit coupling or phonons, as the bare bands' conductivity masses, averaged over each edge's carriers at 300 K", "program": "The DFT code and BoltzTraP2 26.3.1", "known_error": "Without spin–orbit coupling, masses in compounds of Tl, Pb, Bi, Po or At can be far off, and in our tests on two lead chalcogenides were about four times the measured ones or more."}, "notes": ["The layers lie in the ac plane.", "A carrier's mass is the harmonic mean over directions.", "The distance to the next band is the least at one k-point, among the states within 0.1 eV of the edge.", "Spin–orbit coupling on its heavy atoms can change the masses markedly.", "Coordinates of k are in the reciprocal axes of the conventional cell.", "The remaining notes are on the crystal's structure and ground state.", "The gap in r²SCAN+rVV10 is typically 20 to 30% too narrow, by our tests.", "With spin–orbit coupling a gap in r²SCAN+rVV10 is usually too narrow, so it needn't be nearer the real one than the gap without."], "values": {"electron_mass_mₑ": 0.53, "electron_masses_by_direction_mₑ": {"along a": 0.45, "along c": 0.46, "along b": 0.76}, "electron_mass_within_layers_mₑ": 0.46, "electron_density_of_states_mass_mₑ": 0.86, "effective_density_of_conduction_states_at_300_K_per_cm3": 2e+19, "conduction_bottom_at": "zone-boundary point k = (0.5, 0.5, 0)", "distance_to_the_next_conduction_band_eV": 0.0, "hole_mass_mₑ": 0.99, "hole_masses_by_direction_mₑ": {"along a": 0.61, "along c": 0.93, "along b": 3.0}, "hole_mass_within_layers_mₑ": 0.74, "hole_density_of_states_mass_mₑ": 1.1, "effective_density_of_valence_states_at_300_K_per_cm3": 2.8e+19, "valence_top_at": "zone-boundary point k = (0, 0.5, 0)", "distance_to_the_next_valence_band_eV": 0.35}, "structure": {"cell": {"a": 4.031, "b": 6.631, "c": 7.175}, "sites": [["Tl", "2a", 0, 0.2176, 0], ["H", "2b", 0.5, 0.196, 0.4065], ["H", "2b", 0.5, 0.366, 0.6888], ["H", "2b", 0.5, 0.4763, 0.6669], ["S", "2b", 0.5, 0.0488, 0.2777]], "relaxed_in": "r²SCAN+rVV10", "starting_structure": "a calculated one from the Alexandria database"}, "ground_state": {"method": "r²SCAN+rVV10", "program": "dft", "energy_above_hull_meV_per_atom": 39, "magnetic_order": "none"}, "notes_on_the_results": {"notes": ["Two bands meet at the conduction bottom, to within 5 meV."]}, "run_times": {"this_property": ["r²SCAN+rVV10 single point with band energies (10 atoms, 54 k-points, bands at 60 k-points): 14 s on 4 vCPUs (AMD EPYC).", "r²SCAN+rVV10 single point with band energies, 5 runs (10 atoms, 54 k-points): from 4 s (bands at 253 k-points) to 14 s (bands at 275 k-points) on 16 vCPUs, summing to 35 s.", "BoltzTraP2, band interpolation and Boltzmann transport (10 atoms, 4 bands, 684 irreducible k-points): 22 s on 4 vCPUs (Intel Xeon).", "Together these used 12 vCPU-minutes."]}}